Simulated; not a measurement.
{"formula": "BaTiAs2", "space_group": "Cmcm", "property": "band gap", "method": {"name": "HSE06, without phonons or spin–orbit coupling", "program": "dft", "known_error": "In our tests HSE06 closed several narrow gaps, of up to 0.3 eV, and an optical one of 0.75 eV. A zero can also be false where the real crystal has a lower symmetry."}, "caution": "The crystal's structure or ground state is in some doubt; see the notes after the results.", "values": {"band_gap_eV": 0.0}, "structure": {"cell": {"a": 4.455, "b": 18.25, "c": 5.128}, "sites": [["Ba", "4c", 0, 0.084, 0.25], ["Ti", "4c", 0, 0.2942, 0.25], ["As", "4c", 0, 0.4246, 0.25], ["As", "4c", 0, 0.729, 0.25]], "relaxed_in": "r²SCAN+rVV10", "starting_structure": "a calculated one from the Open Quantum Materials Database"}, "ground_state": {"method": "r²SCAN+rVV10", "program": "dft", "energy_above_hull_meV_per_atom": 63, "band_gap_eV": 0.0, "magnetic_order": "none"}, "notes_on_the_results": {"notes": ["The bands touch, cross or nearly do, so any gap is under 0.05 eV.", "The band edges aren't followed once the gap has closed, so how far the bands overlap or have crossed is unknown.", "The remaining notes are on the crystal's structure and ground state.", "The ground state's bands, in r²SCAN+rVV10, touch or overlap only slightly, and that functional can close a real gap."]}, "run_times": {"this_property": ["HSE06 single point with band energies, 4 runs (8 atoms, 72 k-points): from 21 s (bands at 10 k-points) to 25 s (bands at 11 k-points) on 16 vCPUs (AMD EPYC), summing to 92 s."]}}